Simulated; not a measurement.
{"fragment": "HCHO", "formula": "CH2O", "face": "RhAl(110)", "about": "Part of a network of reactions for the thermal atomic layer deposition of RhAl on itself. The slab was cut from the crystal at rev-vdW-DF2's lattice (a = 2.990 Å), and is 6.4 Å thick, with its lowest 50% of atoms held and Al and Rh outermost. In rev-vdW-DF2 it had the lowest surface energy of 8 endings of 5 low-index faces that aren't polar, each in its smallest cell, at chemical potentials midway between those of the film's equilibria with its two neighbouring solids. In rev-vdW-DF2's tests of this slab with Cl, CO and an adatom, a finer k-mesh than the energies' moved an energy of adsorption by up to 0.04 eV (2.3%), a wider cell (where the site was the same) by 0.009 eV (0.5%), and more held layers by 0.06 eV (3.7%), where the percentages are of those energies' mean size.", "method": "Plane-wave PAW DFT. rev-vdW-DF2 made the structures and vibrations, from starts that learned potentials proposed, and r²SCAN+rVV10, optB88-vdW and RPBE are single points on those structures. optB88-vdW is close kin to rev-vdW-DF2, so their agreement shows little, and RPBE has no dispersion, so it binds large fragments too weakly. A star marks what is adsorbed. Each fragment is alone in its cell on a clean face, where a film that grows is crowded and rough. Energies are electronic, with no zero-point energy unless they say so. The slab is Al32Rh32, with its lowest 32 atoms held, in a cell of 1.01 nm² by 22.5 Å, with a dipole correction. Its k-mesh is 2×2 shifted for structures and 3×3 for energies, which are extrapolated from a Gaussian smearing of 0.2 eV. Each energy had a search for lower electronic states. rev-vdW-DF2's also tested for a magnet, and the other methods have spin only where it found one. Free molecules and solids were relaxed in rev-vdW-DF2 too, in cells and meshes of their own, and each method has one cutoff for them and the slab. Atoms count as bonded within 1.22 times the sum of their covalent radii plus 0.1 Å, and hollows of different stacking aren't told apart. Wavenumbers are with the slab held still, so by the reduced mass the stretch of a bond to one of its atoms is too low, by up to about half where that atom is much the lighter.", "search": "The learned potential PET-MAD relaxed 40 starts, which were made by docking it at random sites. It then tried 16 changes to the lowest. Another learned potential relaxed 96 more starts. DFT relaxed 5 of the proposed structures.", "known_errors": ["Against 9 binding energies of H, O and small molecules on Ru, Rh and Ir, derived from measurements, the mean absolute error was 0.33 eV (29% of the mean size) in rev-vdW-DF2, 0.49 (43%) in r²SCAN+rVV10, 0.33 (29%) in optB88-vdW and 0.29 (25%) in RPBE. In rev-vdW-DF2, all of them were too strong. RPBE's error is mostly that of NH₃ and two alkanes, which it binds too weakly or not at all. In rev-vdW-DF2, 7 differences between them of over 0.2 eV (0.61 on average) were 25% off, and 100% had the right sign. So rev-vdW-DF2 missed our pass mark (0.2 eV and 25%, with differences under 50% off and 85% right in sign). Trends between faces are barely tested. No measured case had a halogen, a precursor or a large ligand, or was on Mo or a compound.", "A random 75 early fragments were searched again, about three times as hard and from another seed. In rev-vdW-DF2 that found a state over 0.1 eV lower (3% of a mean formation energy) in 6 of them, by at most 0.8 eV. The larger ones among them had had about 50 to 65 starts on PET-MAD, where later ones have 112."], "adsorption_energy_eV": {"reaction": "HCHO(g) → HCHO*", "rev-vdW-DF2": -1.23, "r²SCAN+rVV10": -1.41, "optB88-vdW": -1.24, "RPBE": -0.47, "range": "0.94 eV, 86% of their mean size (0.18 eV without RPBE)", "signs": "agree"}, "formation_energy_eV": {"reaction": "CH4(g) + H2O(g) → HCHO* + 2 H2(g)", "rev-vdW-DF2": 1.1, "r²SCAN+rVV10": 1.2, "optB88-vdW": 1.02, "RPBE": 1.9, "range": "0.88 eV, 67% of their mean size (0.18 eV without RPBE)", "signs": "agree"}, "desorption": {"about": "Whole, by detailed balance with an ideal gas, assuming that every collision sticks with no barrier, on 15 sites a nm². It may react sooner. The adsorbate's atoms vibrate harmonically on a rigid slab, with imaginary modes and those under 50 cm⁻¹ raised to that, which understates the entropy of what is loosely bound.", "°C": [200, 300, 400], "rev-vdW-DF2_zero_point_change_on_adsorbing_eV": 0.09, "free_energy_of_adsorption_at_10_Pa_eV": {"rev-vdW-DF2": [0.08, 0.34, 0.6], "r²SCAN+rVV10": [-0.1, 0.17, 0.42], "optB88-vdW": [0.08, 0.34, 0.59]}, "log10_rate_constant_per_s": {"rev-vdW-DF2": [5.0, 7.1, 8.6], "r²SCAN+rVV10": [3.2, 5.6, 7.3], "optB88-vdW": [5.0, 7.1, 8.5], "range": [1.8, 1.5, 1.3]}, "unbound_at_this_structure_or_too_weakly_bound_for_a_rate_in": ["RPBE"]}, "in_rev-vdW-DF2": {"bonded": "C to 1 Rh; O to 1 Al and 1 Rh", "bonds_to_the_slab_Å": {"C1–Rh(s)": [2.14], "O4–Al(s)": [1.84], "O4–Rh(s)": [2.31]}, "own_bonds_Å": {"C1–H2": 1.1, "C1–H3": 1.1, "C1–O4": 1.42}, "bader_charge_e": -0.83, "bader_charges_e": {"C1": 0.34, "H2": 0.03, "H3": 0.01, "O4": -1.21}, "work_function_eV": {"clean": 5.05, "with_it": 4.9}, "d_band_centre_of_the_bonded_atoms_when_clean_eV": -1.61, "largest_move_of_a_slab_atom_Å": 0.18, "wavenumbers_cm-1": "146 190 269 414 463 673 867 1116 1147 1425 2935 3006", "poses_and_their_eV_above_it_on_the_structures_mesh": [["C to 1 Rh; O to 1 Al and 1 Rh", 0.0], ["C to 1 Rh; O to 2 Al", 0.12], ["C to 1 Al and 1 Rh; O to 1 Al", 0.2], ["C to 1 Rh; O to 2 Al and 1 Rh", 0.25]], "structure_Å": "C1 0.00 0.00 1.84; H2 -0.84 0.36 2.45; H3 0.96 0.15 2.36; O4 -0.17 -1.37 1.50; Rh(s) -0.11 0.88 -0.11; Al(s) 0.94 -1.75 0.08; Rh(s) -1.79 -1.51 -0.14"}, "run_times": ["a search for a fragment's poses with the learned potential PET-MAD (68 atoms): 84 s on 16 vCPUs (AMD EPYC).", "relaxations with a learned potential, and not DFT (68 atoms): 14 s on one shared H100.", "rev-vdW-DF2 relaxation of a slab, 6 runs (64 to 68 atoms): 21 to 110 s each on 16 vCPUs (AMD EPYC).", "rev-vdW-DF2 single point on a slab, with a search for lower electronic states, 3 runs (64 to 68 atoms): 12 to 182 s each on 16 vCPUs (AMD EPYC).", "r²SCAN+rVV10 single point on a slab, with a search for lower electronic states, 2 runs (64 to 68 atoms): 55 to 124 s each on 16 vCPUs (AMD EPYC).", "optB88-vdW single point on a slab, with a search for lower electronic states, 2 runs (64 to 68 atoms): 19 to 40 s each on 16 vCPUs (AMD EPYC).", "RPBE single point on a slab, with a search for lower electronic states, 2 runs (64 to 68 atoms): 16 to 24 s each on 16 vCPUs (AMD EPYC).", "rev-vdW-DF2 force constants of an adsorbate by finite differences in the DFT code (68 atoms): 251 s on 16 vCPUs (AMD EPYC)."]}